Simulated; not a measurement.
{"formula": "Ta4Ru5Zn", "space_group": "P4/mmm", "property": "magnetic moments under pressure", "method": {"name": "r²SCAN, from cells of slightly less and more volume with the shape and atoms relaxed, at 0 K", "program": "dft", "known_error": "In our tests of r²SCAN on three strongly magnetic metals, the net moment's fall with pressure was within 12% of the measured one in two of them, but three times too small in YFe₂, and in 29 crystals whose d ln m/d ln V was 1 or more, another meta-GGA found no magnetic order in half, and typically differed by a factor of two in the rest."}, "notes": ["The values leave out spin–orbit coupling.", "The remaining notes are on the crystal's structure and ground state.", "The magnetic orders were compared without spin–orbit coupling, which is strong on Ru, and can change which is lowest."], "caution": "The crystal's structure or ground state is in some doubt; see the notes after the results.", "values": {"log_moment_slope_with_log_volume": 3.75, "hydrostatic_bulk_modulus_GPa": 243}, "structure": {"cell": {"a": 3.16, "c": 15.322}, "sites": [["Ta", "2g", 0, 0, 0.1023], ["Ta", "2g", 0, 0, 0.3114], ["Ru", "1c", 0.5, 0.5, 0], ["Ru", "2h", 0.5, 0.5, 0.204], ["Ru", "2h", 0.5, 0.5, 0.402], ["Zn", "1b", 0, 0, 0.5]], "relaxed_in": "r²SCAN", "starting_structure": "a calculated one from the Open Quantum Materials Database"}, "ground_state": {"method": "r²SCAN", "program": "dft", "energy_above_hull_meV_per_atom": 46, "magnetic_order": "ferromagnetic", "kind_of_order_is_decided_in_this_method": false}, "notes_on_the_results": {"notes": ["With 2% less and more volume (steps of 0.02 in ln V), and the shape and atoms relaxed, in the same magnetic order, the pressure changes by +5.09 and −4.65 GPa, which is a bulk modulus of 243 GPa. Each 1% of volume changes a by 0.35% and c by 0.31%.", "The integral of the spin density's size, which is 0.13 μB per atom, changes by −8.38% when squeezed and by +6.64% when stretched, so d ln m/d ln V is 3.75. The net moment changes by −0.082 and +0.049 μB per formula unit.", "The remaining notes are on the crystal's structure and ground state.", "The magnetic order is undecided, since the lowest states are too close to rank with confidence. DFT often gives a metal weak moments that the real one lacks, so this one's may not be real."]}, "run_times": {"this_property": ["r²SCAN relaxation in a fixed cell, 7 runs (10 atoms, 576 k-points, spin-polarised): from 25 s (3 steps) to 41 s (4 steps) on 16 vCPUs, summing to 3.9 min."]}}